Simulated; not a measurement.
{"formula": "Ca2ScTaO6", "space_group": "P2_1/m", "property": "surface energy and band edges", "of": {"face": "(1 0 -1)", "termination": "CaO2, with Ca at 0.19 Å beneath it as cut"}, "method": {"name": "r²SCAN on a slab, with HSE06 for the band edges that are marked so", "program": "dft", "known_error": "In our tests on ten faces, ionisation energies were on average 0.4 eV off in HSE06 and 0.8 in r²SCAN, and up to 1.1 and 1.7 too low (MgO), and seven faces' affinities 0.3 and 0.4 eV off on average, and up to 0.9 and 1.2; the surface energy is untested."}, "notes": ["The cut parts a slightly buckled plane of atoms, and a face that ends in the whole plane can have very different values.", "The cut breaks 16.2 Ca–O (2.36 to 2.75 Å) and 6.5 Sc–O (2.14 Å) bonds per nm², for the two new faces together.", "The slab is bare and stoichiometric. A learned potential (PET-OMat) chose its cut and starting positions, from which r²SCAN relaxed it, with its middle held. A reconstruction may have been missed.", "The values leave out spin–orbit coupling.", "The remaining notes are on the crystal's structure and ground state.", "In a wide-gap oxide of Ti, V, Nb, Ta, Mo or W, the gap in r²SCAN is typically 0 to 15% below the measured edge of absorption, by our tests."], "caution": "The crystal's structure or ground state is in some doubt; see the notes after the results.", "values": {"surface_energy_J_per_m2": 1.15, "ionisation_energy_eV": 5.33, "electron_affinity_eV": 1.44, "ionisation_energy_hse06_eV": 6.06, "electron_affinity_hse06_eV": 1.05, "gap_at_face_eV": 3.89, "tensile_surface_stress_averaged_over_directions_N_per_m": -0.2, "outer_atoms_move_out_from_slab_middle_A": {"Ca": -0.19, "O": -0.03}}, "structure": {"cell": {"a": 5.5, "b": 7.823, "c": 5.678, "beta": 90.21}, "sites": [["Ca", "2e", 0.0137, 0.25, 0.4396], ["Ca", "2e", 0.4945, 0.25, 0.9561], ["Sc", "2a", 0, 0, 0], ["Ta", "2d", 0.5, 0, 0.5], ["O", "2e", 0.5955, 0.25, 0.5306], ["O", "2e", 0.9008, 0.25, 0.0382], ["O", "4f", 0.2103, 0.0503, 0.6904], ["O", "4f", 0.3115, 0.0505, 0.2121]], "relaxed_in": "r²SCAN", "starting_structure": "a calculated one from the Open Quantum Materials Database", "slab": {"atoms": 100, "thickness_A": 19.8, "surface_cell": {"a": 7.82, "b": 7.89, "gamma": 90.0}}}, "ground_state": {"method": "r²SCAN", "program": "dft", "energy_above_hull_meV_per_atom": 23, "magnetic_order": "none"}, "notes_on_the_results": {"notes": ["The remaining notes are on the crystal's structure and ground state.", "The crystal lies 23 meV per atom above another structure of this formula, one from the Materials Project in space group P2_1/c."]}, "run_times": {"this_property": ["The learned potential PET-OMat, first guess at the structure, which DFT may not use (20 atoms): 10 s on 4 vCPUs (AMD EPYC).", "The learned potential PET-OMat, screening and relaxations of candidate slabs, 4 runs (at most 128 atoms): from 2.5 min (1 face) to 14 min (13 faces) on 16 vCPUs, summing to 22 min.", "r²SCAN relaxation in a fixed cell, 4 runs (9 k-points, cell with vacuum): from 32 s (40 atoms, 6 steps) to 2.1 min (100 atoms, 7 steps) on 16 vCPUs (Intel Xeon), summing to 4.8 min.", "r²SCAN single point, 18 runs: from 9 s (40 atoms, 9 k-points, cell with vacuum) to 9.0 min (120 atoms, 36 k-points, cell with vacuum) on 16 vCPUs, summing to 27 min.", "r²SCAN single point, 5 runs: from 15 s (20 atoms, 60 k-points) to 55 s (60 atoms, 4 k-points, cell with vacuum) on 4 vCPUs (Intel Xeon), summing to 2.2 min.", "r²SCAN single point with band energies, 2 runs (cell with vacuum): 67 s (60 atoms, 16 k-points, bands at 38 k-points) and 2.0 min (100 atoms, 9 k-points, bands at 16 k-points) on 16 vCPUs (Intel Xeon).", "r²SCAN single point with band energies, 2 runs (20 atoms, bands at 1 k-point): 12 s (24 k-points) and 14 s (36 k-points) on 4 vCPUs (Intel Xeon).", "HSE06 single point with band energies (20 atoms, 24 k-points, bands at 4 k-points): 56 s on 16 vCPUs (Intel Xeon).", "HSE06 single point, 2 runs (cell with vacuum): 63 s (40 atoms, 9 k-points) and 2.9 min (60 atoms, 4 k-points) on 16 vCPUs (Intel Xeon).", "Together these used 17 vCPU-hours.", "These runs were for 6 cuts of its faces together."]}}